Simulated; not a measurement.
{"formula": "MnRhGeO6", "space_group": "P4_2nm", "property": "band gap and magnetic moments under pressure", "method": {"name": "r²SCAN+U (U = 1.7 eV on Mn), from cells of slightly less and more volume with the shape and atoms relaxed, at 0 K", "program": "dft", "known_error": "In our tests of r²SCAN on nine mostly stiff crystals without moments, the gap's dE/d ln V was on average 1.0 eV from the measured one and its dE/dP 7 meV per GPa, though a soft crystal's error per GPa can be many times that, and those tests say nothing of a magnet's slopes."}, "notes": ["The remaining notes are on the crystal's structure and ground state.", "r²SCAN+U can choose the wrong magnetic order, or give one to a crystal that really has none."], "caution": "Some of these results are doubtful; see the notes after them.", "structure": {"cell": {"a": 4.432, "c": 8.874}, "sites": [["Mn", "2a", 0, 0, 0], ["Rh", "2a", 0, 0, 0.3325], ["Ge", "2a", 0, 0, 0.6649], ["O", "4c", 0.1894, 0.1894, 0.8312], ["O", "4c", 0.1971, 0.1971, 0.5055], ["O", "4c", 0.199, 0.199, 0.1593]], "relaxed_in": "r²SCAN+U (U = 1.7 eV on Mn)", "starting_structure": "a calculated one from the Alexandria database"}, "values": {"gap_slope_with_pressure_meV_per_GPa": 1.6, "gap_slope_with_log_volume_eV": -0.41, "least_direct_gap_slope_with_log_volume_eV": -1.03, "log_moment_slope_with_log_volume": 0.78, "hydrostatic_bulk_modulus_GPa": 250}, "ground_state": {"method": "r²SCAN+U", "program": "dft", "energy_above_hull_meV_per_atom": 37, "band_gap_eV": 0.15, "magnetic_order": "ferrimagnetic"}, "notes_on_the_results": {"notes": ["With 1% less and more volume (steps of 0.01 in ln V), and the shape and atoms relaxed, in the same magnetic order, the pressure changes by +2.57 and −2.44 GPa, which is a bulk modulus of 250 GPa. Each 1% of volume changes a by 0.38% and c by 0.23%.", "The r²SCAN+U gap changes by +4 meV when squeezed and by −4 meV when stretched, so dE/d ln V is −0.41 eV and dE/dP is 1.6 meV per GPa.", "The least direct gap changes by +10 meV when squeezed and by −10 meV when stretched, so its dE/d ln V is −1.03 eV and its dE/dP is 4.1 meV per GPa.", "The integral of the spin density's size, which is 0.46 μB per atom, changes by −0.76% when squeezed and by +0.80% when stretched, so d ln m/d ln V is 0.78. The net moment doesn't change.", "A slope of under 1 eV in the volume is within the method's error, so even its sign is unsure.", "The remaining notes are on the crystal's structure and ground state.", "The crystal has moments on Rh, which has no U, and in our tests on such compounds so narrow a gap in r²SCAN+U was typically a seventh of HSE06's.", "The ground state leaves out spin–orbit coupling, which is strong on Rh, and can change or remove the moments, and with them the order and any gap."]}, "run_times": {"this_property": ["r²SCAN+U relaxation in a fixed cell, 5 runs (18 atoms, 216 k-points, spin-polarised): from 14 s (1 step) to 22 s (4 steps) on 16 vCPUs (AMD EPYC), summing to 97 s.", "r²SCAN+U single point with band energies, 3 runs (18 atoms, 216 k-points, bands at 95 k-points, spin-polarised): 22 to 28 s each on 16 vCPUs (AMD EPYC), summing to 72 s.", "Together these used 45 vCPU-minutes."]}}